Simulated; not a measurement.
{"material": "amorphous Hf₈₂Zr₁₀Al₈ oxide", "family": "amorphous high-κ oxides", "design": {"base": "Hf", "second": "Zr", "second_percent": 10, "third": "Al", "third_percent": 8, "fourth": null, "fourth_percent": 0, "nitrogen": 0}, "nominal_atomic_percent": {"Al": 2.7, "Hf": 27.7, "O": 66.22, "Zr": 3.38}, "method": "One cell of this glass, which learned potentials quenched from the melt and DFT then relaxed. One cell's values scatter about the glass's. Springs kept the hot anions from pairing. So fast a quench leaves more disorder than a real glass has, and the composition may really crystallise or unmix. VASP then calculated the cells in r²SCAN+rVV10 at one k-point, without spin. A cell counts as relaxed if no force is over 0.15 eV/Å. A learned potential proposes how the ions follow a strain or a field, and directions in which it slides are pinned. That can leave one cell's modulus a fifth too high. The moduli are Voigt's averages, an upper bound. Neighbours are counted within 1.32 times the cation's usual distance to its three nearest anions, and their means are over the cations. The mean bond length averages each kind of bond's median. The formation energy is from the elements' crystals and molecules, whose runs had their own cutoff and k-meshes, with no correction. The electrons' responses are plain r²SCAN's. The spectrum is of independent electrons on a finer mesh, with the empty bands raised by HSE06's shift. Tauc's line is fitted where α is 30,000 to 200,000 per cm, and no gap is given where it ends well below the cells' lowest transitions. The index is at 633 nm, from ε∞ in a finite field, with that spectrum's dispersion.", "check_against_measurements": {"summary": "Against measurements on dense films and bulk glasses of oxides and oxynitrides, this method's mean error, and its root-mean-square error in a change, were: density 1% low and 5% (45 cases); Young's modulus 18% low and 21% (29 cases); index 1% high and 3% (34 cases); dielectric constant κ 3% low and 37% (76 cases); Tauc gap 13% low and 23% (31 cases, and 1 with no value). Over amorphous materials of all sorts, they were 1% high and 2% for 50 bond lengths, and 1% high and 13% for 53 coordination numbers. No formation energy or thermal conductivity was compared.", "properties": {"density": {"bar": "met", "least_change_taken_as_resolved": "12%"}, "Young's modulus": {"bar": "missed, with an error in a change of 21% (23% among films), against a bar of 11% and 64% for predicting no change", "least_change_taken_as_resolved": "26%"}, "refractive index": {"bar": "missed, with an error in a change of 4.1% among films, against a bar of 3.5% and 19% for predicting no change", "least_change_taken_as_resolved": "7%"}, "dielectric constant κ": {"bar": "missed, with an error in a change of 37% (45% among films), against a bar of 15% and 90% for predicting no change", "least_change_taken_as_resolved": "57%"}, "Tauc gap": {"bar": "missed, with an error in a change of 23%, against a bar of 9% and 39% for predicting no change", "least_change_taken_as_resolved": "26%"}, "mean bond length": {"bar": "missed, with an error in a change of 2.7% among films, against a bar of 2% and 22% for predicting no change", "least_change_taken_as_resolved": "4%"}, "mean coordination number": {"bar": "missed, with an error in a change of 13% (15% among films), against a bar of 10% and 69% for predicting no change", "least_change_taken_as_resolved": "17%"}}}, "atoms_in_the_cell": {"Al": 4, "Hf": 28, "O": 68, "Zr": 3}, "density_g_per_cm3": 8.767, "youngs_modulus_gpa": 175.018, "mean_coordination": 6.457, "mean_bond_length_angstrom": 2.095, "formation_energy_ev_per_atom": -3.676, "static_dielectric_constant": 18.328, "refractive_index": 2.083, "tauc_gap_ev": 5.45, "bulk_modulus_gpa": 149.787, "shear_modulus_gpa": 67.043, "electronic_dielectric_constant": 4.216, "hse06_gap_between_levels_at_gamma_ev": 5.289, "failures": [], "structure_from_the_learned_potential": {"cubic_cell_side_angstrom": 10.729, "positions_angstrom": {"Al": [[4.573, 4.69, 2.671], [5.953, 5.753, 10.117], [0.295, 9.442, 8.845], [3.985, 8.197, 6.078]], "Hf": [[2.115, 5.416, 0.086], [10.32, 3.19, 0.677], [1.753, 0.987, 10.276], [2.753, 7.347, 2.488], [1.144, 7.741, 5.432], [8.939, 2.343, 4.755], [3.911, 5.147, 7.827], [4.572, 2.985, 10.295], [3.969, 1.352, 4.691], [7.128, 8.074, 0.876], [7.196, 3.506, 1.716], [0.771, 0.112, 6.521], [6.239, 6.139, 4.665], [10.625, 8.377, 0.929], [0.175, 5.986, 8.504], [7.187, 0.11, 9.536], [3.758, 0.153, 7.944], [8.576, 8.26, 3.894], [4.197, 8.095, 9.802], [2.985, 5.059, 5.106], [7.365, 7.366, 7.92], [0.754, 0.028, 3.004], [9.684, 2.204, 8.0], [2.454, 2.829, 2.137], [5.405, 9.314, 3.642], [4.676, 10.578, 0.995], [6.989, 10.091, 6.166], [6.472, 2.516, 7.144]], "O": [[2.651, 4.063, 6.757], [10.499, 1.829, 6.139], [9.167, 6.696, 7.798], [5.268, 3.592, 8.319], [6.313, 4.741, 3.084], [1.702, 10.697, 8.416], [2.817, 7.39, 0.315], [6.527, 9.939, 1.859], [10.032, 4.208, 7.845], [7.341, 9.382, 8.09], [9.831, 1.152, 3.445], [5.778, 0.632, 7.843], [0.519, 10.07, 10.56], [6.526, 4.167, 10.66], [4.771, 3.239, 1.605], [3.548, 3.529, 3.817], [3.458, 10.011, 10.087], [6.695, 7.705, 3.072], [2.402, 3.317, 0.098], [0.118, 2.167, 9.631], [1.673, 6.147, 3.977], [8.574, 2.017, 0.875], [9.996, 0.036, 8.018], [8.37, 6.155, 4.278], [7.486, 6.849, 9.9], [3.098, 5.237, 1.837], [3.425, 1.742, 9.126], [4.318, 6.238, 3.669], [0.811, 6.61, 1.547], [9.652, 9.658, 2.45], [5.432, 6.952, 0.575], [7.171, 5.937, 6.506], [2.759, 0.721, 6.258], [3.182, 1.172, 1.057], [4.185, 8.826, 2.083], [0.764, 8.779, 7.149], [5.849, 1.232, 10.684], [2.134, 1.377, 3.631], [5.631, 7.997, 5.457], [9.907, 4.141, 4.506], [5.016, 10.36, 5.478], [8.929, 7.38, 1.684], [8.101, 3.487, 6.346], [8.327, 9.845, 0.146], [7.485, 2.113, 3.242], [0.178, 4.884, 10.286], [0.59, 9.859, 4.807], [4.885, 5.16, 5.922], [8.962, 4.462, 1.733], [10.422, 7.492, 4.023], [1.447, 9.029, 2.191], [7.868, 1.899, 8.75], [2.205, 5.994, 8.808], [8.232, 8.465, 5.876], [0.747, 1.565, 1.377], [3.014, 8.558, 4.593], [5.346, 6.683, 8.558], [3.994, 8.86, 7.755], [10.723, 7.805, 9.646], [7.416, 10.06, 4.096], [5.316, 2.396, 5.606], [0.733, 3.978, 2.204], [0.378, 6.093, 6.38], [5.813, 9.27, 10.265], [4.148, 4.998, 9.999], [7.895, 1.08, 6.104], [4.735, 0.478, 3.064], [2.991, 6.763, 6.387]], "Zr": [[8.244, 0.414, 2.162], [9.129, 5.297, 6.158], [10.261, 5.607, 2.991]]}}, "structure_relaxed_by_dft": {"cubic_cell_side_angstrom": 10.7, "positions_angstrom": {"Al": [[4.567, 4.672, 2.674], [5.937, 5.733, 10.078], [0.293, 9.42, 8.817], [3.986, 8.185, 6.07]], "Hf": [[2.099, 5.398, 0.09], [10.267, 3.18, 0.658], [1.742, 0.999, 10.239], [2.751, 7.326, 2.464], [1.153, 7.739, 5.396], [8.91, 2.333, 4.74], [3.895, 5.136, 7.808], [4.557, 2.972, 10.264], [3.957, 1.363, 4.684], [7.097, 8.04, 0.88], [7.144, 3.466, 1.694], [0.785, 0.123, 6.498], [6.231, 6.116, 4.648], [10.584, 8.353, 0.916], [0.19, 5.969, 8.464], [7.186, 0.105, 9.525], [3.756, 0.15, 7.929], [8.554, 8.249, 3.895], [4.182, 8.071, 9.777], [2.961, 5.05, 5.093], [7.345, 7.341, 7.874], [0.752, 0.035, 2.975], [9.646, 2.198, 7.951], [2.434, 2.836, 2.134], [5.359, 9.271, 3.647], [4.66, 10.555, 1.002], [6.96, 10.062, 6.161], [6.462, 2.508, 7.14]], "O": [[2.628, 4.049, 6.744], [10.481, 1.825, 6.099], [9.145, 6.665, 7.782], [5.236, 3.57, 8.294], [6.307, 4.716, 3.084], [1.698, 10.666, 8.391], [2.802, 7.367, 0.32], [6.504, 9.897, 1.864], [10.037, 4.195, 7.808], [7.325, 9.354, 8.081], [9.799, 1.138, 3.438], [5.775, 0.624, 7.831], [0.518, 10.048, 10.536], [6.512, 4.147, 10.6], [4.777, 3.229, 1.605], [3.544, 3.511, 3.819], [3.455, 9.987, 10.055], [6.666, 7.687, 3.078], [2.392, 3.304, 0.093], [0.105, 2.169, 9.596], [1.679, 6.159, 3.95], [8.525, 1.991, 0.864], [9.965, 0.046, 7.993], [8.346, 6.149, 4.261], [7.46, 6.836, 9.869], [3.085, 5.193, 1.841], [3.417, 1.734, 9.102], [4.316, 6.222, 3.652], [0.8, 6.584, 1.521], [9.625, 9.622, 2.451], [5.405, 6.922, 0.575], [7.158, 5.886, 6.488], [2.756, 0.738, 6.25], [3.162, 1.175, 1.059], [4.177, 8.796, 2.056], [0.768, 8.757, 7.127], [5.838, 1.24, 10.67], [2.129, 1.376, 3.622], [5.639, 7.978, 5.476], [9.858, 4.13, 4.471], [4.978, 10.33, 5.488], [8.905, 7.339, 1.703], [8.109, 3.454, 6.364], [8.321, 9.783, 0.153], [7.453, 2.101, 3.242], [0.173, 4.869, 10.241], [0.613, 9.835, 4.785], [4.858, 5.16, 5.91], [8.905, 4.446, 1.704], [10.393, 7.48, 4.012], [1.44, 8.995, 2.181], [7.844, 1.901, 8.74], [2.215, 6.017, 8.788], [8.211, 8.432, 5.885], [0.731, 1.566, 1.371], [3.061, 8.554, 4.557], [5.331, 6.665, 8.526], [3.978, 8.829, 7.743], [10.691, 7.789, 9.611], [7.385, 10.033, 4.101], [5.338, 2.389, 5.579], [0.714, 3.978, 2.173], [0.387, 6.085, 6.346], [5.798, 9.253, 10.25], [4.134, 4.987, 9.978], [7.893, 1.072, 6.104], [4.718, 0.469, 3.066], [2.974, 6.761, 6.35]], "Zr": [[8.204, 0.404, 2.176], [9.116, 5.272, 6.145], [10.196, 5.607, 2.95]]}}, "run_times": ["melt and quench on the learned potential PET-MAD-S 1.6 (with VASP's single points, to correct its pressure), 6 runs (98 to 103 atoms): 4,239 to 10,500 s each on 4 vCPUs (AMD EPYC, Intel Xeon).", "r²SCAN+rVV10 relaxation in VASP, 6 runs (98 to 103 atoms): 334 to 663 s each on 16 vCPUs (AMD EPYC, Intel Xeon).", "r²SCAN response to a field in VASP, 4 runs (98 to 103 atoms): 1,528 to 2,135 s each on 16 vCPUs (AMD EPYC).", "r²SCAN+rVV10 force constants in VASP, 4 runs (98 to 103 atoms): 446 to 1,071 s each on 16 vCPUs (AMD EPYC, Intel Xeon).", "r²SCAN+rVV10 elastic constants in VASP, 5 runs (98 to 103 atoms): 1,049 to 1,889 s each on 16 vCPUs (AMD EPYC, Intel Xeon).", "HSE06 levels in VASP, 4 runs (98 to 103 atoms): 246 to 630 s each on 16 vCPUs (AMD EPYC).", "r²SCAN optical spectrum in VASP, 4 runs (98 to 103 atoms): 458 to 857 s each on 16 vCPUs (AMD EPYC, Intel Xeon).", "r²SCAN+rVV10 elastic constants in VASP, with no result: 928 s on 16 vCPUs (AMD EPYC)."]}